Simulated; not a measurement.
{"formula": "Zr2Co2Ir2ZnIn", "space_group": "P-4m2", "property": "electric field gradients and quadrupole couplings", "method": {"name": "r²SCAN", "program": "our DFT code", "known_error": "In our tests on 74 crystals, none a known magnet or with a U, 83 quadrupole couplings lay typically 10% from the measured ones, but small ones can be far off, and in four salts with nearly degenerate d orbitals Fe's Mössbauer splittings were mostly 1.6 to 3 times too large."}, "notes": ["The gradients are for atoms at rest. Vzz is the tensor's principal value of largest size. A coupling is the size of eQVzz/h, for the isotope's tabulated quadrupole moment Q (Stone, IAEA, INDC(NDS)-0833, 2021). A site's number counts its element's sites in the structure's order. The gradients are calculated with harder PAW data than usual, which can change the gradients at elements other than Ir by about a tenth.", "Spin–orbit coupling is left out, which can move the gradients at and beside Ir and In. In our tests it moved some heavy elements' by next to nothing, and Bi's in Bi₂Se₃ by over half.", "The gradient at Ir is less sure than the known error says. In our repeats of gradients over 0.3 × 10²¹ V/m² that passed our other checks, our DFT code's and VASP's sizes differed by over a quarter at 17 of 48 sites of Ni and 12 of 44 of Ir, against 4% of all others.", "The gradients are those of the magnetic state, whose order, uneven filling of the orbitals or slight distortion can give a site a gradient or an asymmetry that the structure's symmetry forbids. Where it makes a site's atoms differ, the largest is given. An NQR line leaves out the hyperfine field of that order, which would split it.", "The remaining notes are on the crystal's structure and ground state.", "r²SCAN puts the magnetic metals Cr, Fe and Co too low in energy beside many of their compounds, so one that has been made can seem unstable, most of all where that element is among its competing phases.", "r²SCAN can give a metal moments that are too large, or that the real one lacks, and can choose the wrong order."], "caution": "Some of these results are doubtful; see the notes after them.", "values": {"sites": {"Zr1": {"Vzz_1e21_V_per_m2": 0.56, "asymmetry": 0.0, "isotope": "91Zr", "quadrupole_coupling_size_MHz": 2.36, "highest_NQR_line_MHz": 0.709}, "Zr2": {"Vzz_1e21_V_per_m2": -0.24, "asymmetry": 0.0, "isotope": "91Zr", "quadrupole_coupling_size_MHz": 1.02, "highest_NQR_line_MHz": 0.307}, "Co": {"Vzz_1e21_V_per_m2": -0.53, "asymmetry": 0.25, "isotope": "59Co", "quadrupole_coupling_size_MHz": 5.36, "highest_NQR_line_MHz": 1.14}, "Zn": {"Vzz_1e21_V_per_m2": 0.41, "asymmetry": 0.0, "isotope": "67Zn", "quadrupole_coupling_size_MHz": 1.22, "highest_NQR_line_MHz": 0.367}, "In": {"Vzz_1e21_V_per_m2": 0.08, "asymmetry": 0.0, "isotope": "115In", "quadrupole_coupling_size_MHz": 1.54, "highest_NQR_line_MHz": 0.256}}}, "structure": {"cell": {"a": 4.477, "c": 6.299}, "sites": [["Zr", "1a", 0, 0, 0], ["Zr", "1c", 0.5, 0.5, 0.5], ["Co", "2g", 0, 0.5, 0.2403], ["Ir", "2g", 0, 0.5, 0.7573], ["Zn", "1b", 0.5, 0.5, 0], ["In", "1d", 0, 0, 0.5]], "relaxed_in": "r²SCAN", "starting_structure": "a calculated one from the Open Quantum Materials Database"}, "ground_state": {"method": "r²SCAN", "program": "our DFT code", "energy_above_hull_meV_per_atom": 65, "magnetic_order": "antiferromagnetic"}, "notes_on_the_results": {"notes": ["At Ir, a coarser mesh of k-points changes the gradient by 17%.", "Among the atoms of Ir, Vzz lies along 2 different directions.", "By Löwdin's projections, Ir's d orbitals hold 8.15 electrons, and dxy + dx²−y² − (dxz + dyz)/2 − dz² is +0.03, with z along the axis of Vzz. These counts move charge from anions to cations, so they compare only between sites with like neighbours, and to about 0.03 electron. A positive imbalance makes Vzz more positive, but uneven p orbitals, which aren't counted, often outweigh it.", "At Zr1, Zr2, Co, Zn and In, a coarser mesh of k-points may change the gradient by up to a quarter, or by 0.04 × 10²¹ V/m² where it is small."]}, "run_times": {"this_property": ["Our DFT code, r²SCAN single point with electric field gradients, 2 runs (8 atoms, spin-polarised, 800 eV cutoff): 4.6 min (1,372 k-points) and 6.8 min (2,916 k-points) on 16 vCPUs (AMD EPYC).", "Our DFT code, r²SCAN single point (8 atoms, 800 k-points, spin-polarised): 69 s on 16 vCPUs (AMD EPYC).", "Together these used 3.3 vCPU-hours."]}}